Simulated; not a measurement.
{"what": "The passage of one Sr atom through monolayer 1H-MoSe₂ with a vacancy of one Mo and three of its Se neighbours (cut from the upper face).", "series": ["Metals through monolayer 1H-MoSe₂ with a vacancy of one Mo and three of its Se neighbours (cut from the upper face) (the metal changes)", "Sr through openings in monolayer 1H-MoSe₂ (the opening changes)"], "method": "Plane-wave PAW DFT in our DFT code, with a smooth cutoff about 450 eV, Gaussian smearing of 0.01 eV, a dipole correction and a search for lower electronic states at each minimum and top. Structures, and every value that names no other method, are from r²SCAN+rVV10 on Γ alone, at its own lattice constant. The values of HSE06+rVV10, rev-vdW-DF2, RPBE are single points at those structures, and not their own minima or saddles. HSE06's rVV10 has our DFT code's own fitted damping. RPBE has no dispersion. Each value under energies includes the change that r²SCAN+rVV10 gave on a Γ-centred 3×3 k-mesh. The periodic cell is neutral, with one guest, and the sheet free-standing, with no substrate, metal film or field. Energies are static, with no zero-point or thermal terms, and with collinear spin and no spin–orbit coupling.", "search": "The learned potential PET-MAD-S 1.6 proposed the structures: it dropped the atom on up to ten spots of each face (or of one, where they're alike) and put it at 16 random places in the sheet, all within 2.5 Å of the defect's middle, and relaxed 12 ways through, of which 1 had its minima relaxed in DFT. The minima and tops given here were then relaxed in r²SCAN+rVV10, with every atom free and the cell fixed, the tops by a climbing elastic band. The atom was also dropped into the widest channel in r²SCAN+rVV10 itself. The path is the lowest over all those hops, which may be joined through copies by symmetry. Hops that looked far lower than the highest weren't climbed. No path was tried on which the atom stays behind in place of one of the sheet's, so a lower route may exist.", "lab_check": "The barriers are unchecked, as we found no measured one for a metal's passage through a known opening. Against related measurements, mostly on supported sheets or bulk crystals, r²SCAN+rVV10 missed two of our marks. Taking a top under the free atom's energy plus 0.3 eV as passable, it gave 4 of 5 reported outcomes (3 of them inferred with DFT's help), but not the only one that was blocked, Au at bilayer silica. For K on graphene it gave a binding 46% (0.46 eV) stronger, and a height just over 7% lower, than those on graphite, against marks of 25% and 7%. It met our marks on 6 bond lengths in graphene's holes (1.2% off on average; 4 are EXAFS fits of N-doped carbon powders) and on adatoms' sites and magnetism (5 of 6 right, but not Co's site).", "known_errors": "The search can miss a lower path or minimum. A second one, with other random starts and twice the effort, moved 5 of 58 random cases' barriers by over 0.1 eV: one down by 0.4 eV (53%), and four up by 8 to 14%. Another learned potential led DFT to a barrier over 0.1 eV lower in 2 of 27 (by 4 to 5%), and to such a deeper minimum in 1 of 28 (by 7% of its binding). Cells about twice as large moved 10 barriers by 0.05 eV on average (1.5% of their mean, but 45% of the smallest), and their binding energies by up to 7%, though the cases that depend most on the k-mesh weren't among them. In 4 cases VASP, on the same structures, differed by up to 0.02 eV in the barrier (at most 8%) and up to 0.13 eV in the binding energy (29% of that one).", "definitions": "A minimum counts if the guest has pulled none of the sheet's atoms from its place and lies within 3.3 Å of the defect's axis, or else only where no other was found. A landing is the lowest such one that an atom dropped from that side relaxed into, which can lie within the sheet, or at which the proposed paths stopped at over 2.2 Å from the middle on that side, if the way from there has the same top. A barrier is the path's top over that landing, so it leaves out the energy to get away again afterwards. The binding energy is the free atom's and the empty sheet's, less that of the deepest minimum that counts, which needn't lie on the path. A height is over the sheet's middle plane, as that lies about the atom. The solid metal is fcc Sr.", "empty_sheet": {"cell": "Mo26Se51", "unstrained_lattice_constant_A": 3.304, "faces_are_alike": false, "widest_straight_channel_radius_to_the_nuclei_A": 1.8, "cell_moment_muB": {"r²SCAN+rVV10": 0.0, "HSE06+rVV10": 0.0, "rev-vdW-DF2": 0.0, "RPBE": 0.0}, "highest_filled_and_lowest_empty_level_from_the_upper_vacuum_eV": {"r²SCAN+rVV10": [-5.38, -4.5], "HSE06+rVV10": [-5.7, -4.41]}, "about": "This is the lowest form that was found from starts near the plain cut. One whose atoms have hopped to other sites could be lower.", "largest_move_as_the_opening_relaxed_A": 2.61, "rebuilt": "Its lowest form that was found, which is used here, has moved one Se from a height of -1.7 to 0.9 Å."}, "free_atom_moment_muB": {"r²SCAN+rVV10": 0.0, "HSE06+rVV10": 0.0, "rev-vdW-DF2": 0.0, "RPBE": 0.0}, "outcome": "In r²SCAN+rVV10 the opening holds the atom 2.9 eV more tightly than the perfect sheet does, so getting away costs more than passing.", "energies": {"barrier_from_above_eV": {"r²SCAN+rVV10": 1.18, "HSE06+rVV10": 0.85, "rev-vdW-DF2": 1.28, "RPBE": 1.26}, "barrier_from_below_eV": {"r²SCAN+rVV10": 1.26, "HSE06+rVV10": 1.08, "rev-vdW-DF2": 1.29, "RPBE": 1.13}, "binding_energy_eV": {"r²SCAN+rVV10": 4.4, "HSE06+rVV10": 4.39, "rev-vdW-DF2": 3.78, "RPBE": 3.19}, "top_over_the_free_atom_eV": {"r²SCAN+rVV10": -2.91, "HSE06+rVV10": -3.14, "rev-vdW-DF2": -2.21, "RPBE": -1.71}, "top_over_the_deepest_minimum_eV": {"r²SCAN+rVV10": 1.49, "HSE06+rVV10": 1.26, "rev-vdW-DF2": 1.57, "RPBE": 1.48}, "deepest_minimum_over_the_solid_metal_eV": {"r²SCAN+rVV10": -2.42}, "top_over_the_solid_metal_eV": {"r²SCAN+rVV10": -0.93}, "deepest_minimum_over_an_adatom_on_the_perfect_sheet_eV": {"r²SCAN+rVV10": -2.94, "HSE06+rVV10": -3.09, "rev-vdW-DF2": -2.78, "RPBE": -2.78}, "top_over_an_adatom_on_the_perfect_sheet_eV": {"r²SCAN+rVV10": -1.45, "HSE06+rVV10": -1.83, "rev-vdW-DF2": -1.21, "RPBE": -1.3}}, "agreement": {"barrier_from_above": "The 4 functionals span 0.43 eV (36% of r²SCAN+rVV10's value), and agree on the sign.", "binding_energy": "The 4 functionals span 1.21 eV (28% of r²SCAN+rVV10's value), and agree on the sign.", "top_over_the_free_atom": "The 4 functionals span 1.43 eV (49% of r²SCAN+rVV10's value), and agree on the sign."}, "rates": {"about": "log₁₀ of the passages a second of an atom at the upper landing, by Arrhenius's law with an assumed, and not calculated, attempt frequency of 10¹³ per second. It leaves out getting away on the far side, and the atom's leaving by easier ways.", "at_100_C": {"r²SCAN+rVV10": -2.9, "HSE06+rVV10": 1.5, "rev-vdW-DF2": -4.3, "RPBE": -4.0, "spread_in_decades": 5.8}, "at_400_C": {"r²SCAN+rVV10": 4.2, "HSE06+rVV10": 6.6, "rev-vdW-DF2": 3.4, "RPBE": 3.6, "spread_in_decades": 3.2}}, "landing_from_above": {"height_A": 2.64, "nearest_neighbours_A": {"Se": [3.13, 3.16, 3.19, 3.32, 3.34], "Mo": [3.28, 3.35]}, "guest_hirshfeld_moment_muB": 0.0, "guest_bader_charge_e": 1.52, "largest_move_of_a_sheet_atom_A": 0.56, "cell_moment_muB": {"r²SCAN+rVV10": 0.0, "HSE06+rVV10": 0.0, "rev-vdW-DF2": 0.0, "RPBE": 0.0}, "highest_filled_and_lowest_empty_level_from_the_upper_vacuum_eV": {"r²SCAN+rVV10": [-4.39, -4.01], "HSE06+rVV10": [-4.69, -3.87]}}, "landing_from_below": {"height_A": -2.31, "nearest_neighbours_A": {"Se": [3.12, 3.12, 3.15], "Mo": [3.22, 3.22]}, "guest_hirshfeld_moment_muB": 0.0, "guest_bader_charge_e": 1.48, "largest_move_of_a_sheet_atom_A": 0.19, "cell_moment_muB": {"r²SCAN+rVV10": 0.0, "HSE06+rVV10": 0.0, "rev-vdW-DF2": 0.0, "RPBE": 0.0}, "highest_filled_and_lowest_empty_level_from_the_upper_vacuum_eV": {"r²SCAN+rVV10": [-5.04, -4.62], "HSE06+rVV10": [-5.35, -4.51]}}, "deepest_minimum": {"height_A": 1.05, "nearest_neighbours_A": {"Se": [3.13, 3.21, 3.21], "Mo": [3.55, 3.55, 3.57, 3.57, 3.6, 3.6]}, "guest_hirshfeld_moment_muB": 0.0, "guest_bader_charge_e": 1.45, "largest_move_of_a_sheet_atom_A": 2.59, "cell_moment_muB": {"r²SCAN+rVV10": 0.0, "HSE06+rVV10": 0.0, "rev-vdW-DF2": 0.0, "RPBE": 0.0}, "highest_filled_and_lowest_empty_level_from_the_upper_vacuum_eV": {"r²SCAN+rVV10": [-5.07, -4.65], "HSE06+rVV10": [-5.37, -4.59]}}, "top_of_the_path": {"height_A": -0.63, "nearest_neighbours_A": {"Se": [2.85, 2.85, 2.95], "Mo": [3.26, 3.26, 3.51, 3.51]}, "guest_hirshfeld_moment_muB": 0.0, "guest_bader_charge_e": 1.39, "largest_move_of_a_sheet_atom_A": 1.15, "cell_moment_muB": {"r²SCAN+rVV10": 0.0, "HSE06+rVV10": 0.0, "rev-vdW-DF2": 0.0, "RPBE": 0.0}, "highest_filled_and_lowest_empty_level_from_the_upper_vacuum_eV": {"r²SCAN+rVV10": [-5.37, -4.97], "HSE06+rVV10": [-5.64, -4.82]}, "energy_of_bending_the_sheet_alone_eV": 1.96}, "path": {"about": "From above to below, in r²SCAN+rVV10, without the finer mesh. Energies count from the landing from above, and the images' include the smearing's entropy.", "steps": [{"minimum_eV": 0.0, "height_A": 2.64, "nearest_neighbours_A": {"Se": [3.13, 3.16, 3.19, 3.32, 3.34], "Mo": [3.28, 3.35]}}, {"hop": "climbed", "top_eV": 0.15, "images_height_A": [2.64, 2.37, 1.83, 1.38, 1.27], "images_eV": [0.0, 0.08, 0.15, 0.06, 0.0], "images_cell_moment_muB": [0.0, 0.0, 0.0, 0.0, 0.0]}, {"minimum_eV": 0.0, "height_A": 1.27, "nearest_neighbours_A": {"Se": [2.82, 3.08, 3.2, 3.2], "Mo": [3.27, 3.28]}}, {"hop": "climbed", "top_eV": 1.18, "images_height_A": [1.27, 0.99, 0.22, -0.63, -1.41, -2.1, -2.3, -2.31], "images_eV": [0.0, 0.19, 0.93, 1.18, 0.88, 0.24, 0.01, -0.06], "images_cell_moment_muB": [0.0, 0.0, 0.0, 0.0, 0.0, 0.0, 0.0, 0.0]}, {"minimum_eV": -0.06, "height_A": -2.31, "nearest_neighbours_A": {"Se": [3.12, 3.12, 3.15], "Mo": [3.22, 3.22]}}], "crosses_this_far_from_the_axis_A": 0.1}, "structures": {"about": "Cartesian positions in Å, from r²SCAN+rVV10, of the guest and of 24 of the sheet's atoms about its way.", "cell": [[14.866, 8.583, 0.0], [-14.866, 8.583, 0.0], [0.0, 0.0, 17.0]], "empty": ["Mo 3.38 0.04 -0.09", "Se 4.93 -0.96 1.61", "Se -3.30 1.85 1.64", "Se -3.29 1.95 -1.73", "Se 1.49 -0.78 -1.33", "Mo -1.69 2.83 -0.02", "Se 0.00 1.38 0.90", "Se -1.67 4.69 1.64", "Se -1.63 4.73 -1.67", "Mo 1.69 2.83 -0.02", "Se 3.30 1.85 1.64", "Se 3.29 1.95 -1.73", "Se 1.67 4.68 1.64", "Se 1.63 4.73 -1.67", "Mo -1.67 -2.89 -0.21", "Se 0.00 -3.60 1.54", "Se 0.00 -3.84 -1.81", "Mo 1.67 -2.88 -0.21", "Se 3.24 -3.75 1.56", "Se -3.24 -3.75 1.56", "Se -4.93 -0.96 1.61", "Se -4.98 -0.91 -1.74", "Mo -3.38 0.04 -0.09", "Se -1.49 -0.77 -1.32"], "landing_from_above": ["Sr -1.71 -0.90 2.45", "Mo 3.34 0.03 -0.08", "Se 4.92 -0.97 1.62", "Se -3.22 1.72 1.54", "Se -3.15 1.97 -1.70", "Se 1.37 -0.70 -1.25", "Mo -1.53 2.89 0.06", "Se 0.00 1.44 1.26", "Se -1.65 4.72 1.71", "Se -1.57 4.74 -1.64", "Mo 1.66 2.81 0.05", "Se 3.31 1.83 1.68", "Se 3.24 1.95 -1.68", "Se 1.67 4.70 1.69", "Se 1.60 4.71 -1.62", "Mo -1.76 -2.80 -0.31", "Se -0.04 -3.46 1.49", "Se 0.01 -3.78 -1.82", "Mo 1.72 -2.81 -0.20", "Se 3.26 -3.73 1.57", "Se -3.28 -3.70 1.52", "Se -4.89 -1.01 1.53", "Se -5.07 -0.97 -1.82", "Mo -3.35 -0.12 -0.28", "Se -1.67 -0.89 -1.84"], "landing_from_below": ["Sr 0.00 1.77 -2.32", "Mo 3.41 0.01 -0.11", "Se 4.95 -0.98 1.61", "Se -3.37 1.79 1.69", "Se -3.30 1.93 -1.73", "Se 1.54 -0.79 -1.40", "Mo -1.84 2.90 0.08", "Se 0.00 1.47 0.82", "Se -1.67 4.77 1.71", "Se -1.64 4.73 -1.65", "Mo 1.84 2.90 0.08", "Se 3.37 1.79 1.69", "Se 3.30 1.93 -1.73", "Se 1.67 4.77 1.71", "Se 1.64 4.73 -1.65", "Mo -1.65 -2.89 -0.24", "Se 0.00 -3.59 1.51", "Se 0.00 -3.86 -1.85", "Mo 1.65 -2.89 -0.24", "Se 3.23 -3.74 1.54", "Se -3.23 -3.74 1.54", "Se -4.95 -0.98 1.60", "Se -5.01 -0.93 -1.75", "Mo -3.41 0.01 -0.11", "Se -1.54 -0.79 -1.41"], "deepest_minimum": ["Sr -0.05 0.03 0.98", "Mo 3.37 -0.09 -0.14", "Se 4.89 -0.98 1.65", "Se -2.95 1.70 1.52", "Se -3.28 1.89 -1.74", "Se 1.56 -0.90 -1.54", "Mo -1.57 3.02 -0.20", "Se -0.01 1.88 -1.65", "Se -1.59 4.73 1.63", "Se -1.67 4.90 -1.77", "Mo 1.61 2.97 -0.16", "Se 3.00 1.75 1.58", "Se 3.30 1.91 -1.73", "Se 1.59 4.73 1.64", "Se 1.67 4.87 -1.74", "Mo -1.77 -2.88 -0.16", "Se -0.01 -3.47 1.58", "Se 0.00 -3.82 -1.73", "Mo 1.76 -2.87 -0.14", "Se 3.29 -3.74 1.65", "Se -3.30 -3.74 1.64", "Se -4.89 -0.99 1.63", "Se -5.08 -1.00 -1.77", "Mo -3.40 -0.15 -0.20", "Se -1.63 -0.93 -1.65"], "top_of_the_path": ["Sr 0.00 0.36 -0.59", "Mo 3.46 -0.15 -0.25", "Se 4.93 -1.04 1.55", "Se -3.26 1.68 1.62", "Se -3.04 1.96 -1.60", "Se 1.96 -1.10 -2.06", "Mo -1.62 3.04 0.29", "Se 0.00 2.00 1.86", "Se -1.69 4.91 1.89", "Se -1.56 4.79 -1.50", "Mo 1.62 3.04 0.29", "Se 3.26 1.68 1.62", "Se 3.05 1.96 -1.60", "Se 1.69 4.91 1.89", "Se 1.56 4.79 -1.50", "Mo -1.84 -2.90 -0.43", "Se 0.00 -3.37 1.28", "Se 0.00 -3.83 -1.95", "Mo 1.84 -2.90 -0.43", "Se 3.27 -3.71 1.47", "Se -3.27 -3.71 1.46", "Se -4.93 -1.04 1.55", "Se -5.13 -0.99 -1.85", "Mo -3.46 -0.15 -0.25", "Se -1.97 -1.10 -2.06"]}, "run_times": ["relaxation with r²SCAN+rVV10 in our DFT code (3 atoms): 7 s on 8 vCPUs (AMD EPYC).", "starting structures, relaxed by the learned potential PET-MAD-S 1.6 (77 atoms): 65 s on 4 vCPUs (AMD EPYC).", "r²SCAN+rVV10 relaxations in our DFT code, with searches for lower electronic states, 30 runs (77 to 78 atoms): 201 to 2,246 s each on 16 vCPUs (AMD EPYC, AMD EPYC 9755, Intel Xeon).", "a search for resting places and paths, by the learned potential PET-MAD-S 1.6 (78 atoms): 780 s on 8 vCPUs (AMD EPYC).", "r²SCAN+rVV10 climbing elastic band in our DFT code, with a search for lower electronic states at its top, 2 runs (78 atoms): 2,108 to 3,945 s each on 16 vCPUs (Intel Xeon).", "single points in our DFT code, with searches for lower electronic states, by r²SCAN+rVV10, rev-vdW-DF2, RPBE, 6 runs (1 to 78 atoms): 79 to 3,276 s each on 16 vCPUs (AMD EPYC, AMD EPYC 9755, Intel Xeon).", "HSE06+rVV10 single point in our DFT code, started from r²SCAN+rVV10's, with searches for lower electronic states, 4 runs (78 atoms): 80 to 151 s each on one H100.", "single points in our DFT code, with searches for lower electronic states, by r²SCAN+rVV10 (77 atoms): 559 s on 16 vCPUs (AMD EPYC 9755).", "HSE06+rVV10 single point in our DFT code, started from r²SCAN+rVV10's, with searches for lower electronic states, 2 runs (1 to 77 atoms): 13 to 182 s each on one H200.", "r²SCAN+rVV10 relaxation of the solid metal in our DFT code (1 atoms): 110 s on 8 vCPUs (AMD EPYC)."]}